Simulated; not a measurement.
{"molecule": "SO2", "what": "The cross section and rate for the ionisation of sulfur dioxide by electrons, with its polarisability, in the gas", "formula": "O2S", "about": "Each species is calculated as one molecule in vacuum, in its lowest form found. Molecules are chosen to fill series, and some have never been made.", "series": ["The ions of MO2, in the gas", "The ions of SOₙ, in the gas", "The ions of SO2Hₙ, in the gas", "The ions of SO2Fₙ, in the gas", "The ions of SO2Clₙ, in the gas", "The ions of SO2Brₙ, in the gas", "The ions of SO2Iₙ, in the gas"], "method": {"structure": "The lowest form found of the neutral, a singlet, from starts that the learned potential OrbMol-v2 proposed. It was relaxed in ωB97X-D3(BJ), in PySCF.", "cross_section": "The binary-encounter-Bethe (BEB) model of Kim and Rudd (Phys. Rev. A 50, 3954), a formula with no fitted constant, on the binding and kinetic energies of Hartree–Fock orbitals from PySCF 2.15.1. Those are in def2-TZVP. The level with the largest share (97%) of the orbital that ωB97X-D3(BJ)'s ion lacks is moved to ωB97M-V's vertical ionisation energy, as is any that lies above that, and the others keep Hartree–Fock's energies, which are often too deep. The rates depend strongly on those levels, so they're rougher than the peak. It's the total over all the ions that a collision gives, but leaves out excitation followed by autoionisation. Orbitals of like energies are listed together. Atoms beyond Ne have that basis uncontracted, and SBKJC core potentials, after Huo and Kim (Chem. Phys. Lett. 319, 576). Ionisation from those cores is left out.", "on_G₀W₀'s_levels": "The same sum, on ωB97X-D3(BJ)'s orbitals in that basis, with their binding energies from PySCF's G₀W₀ (density-fitted, by analytic continuation), and with no level moved. Each estimates a band of the photoelectron spectrum, without spin–orbit coupling, though beyond about 20 eV a real band often breaks up into satellites. Levels that DFT puts deeper than 40 eV only keep DFT's energies, and are marked so. A level's make-up is Löwdin's, in the free atoms' orbitals.", "dipole_and_polarisability": "ωB97M-V without its VV10 term, in PySCF, with all electrons in x2c-TZVPPall and diffuse functions. The polarisability is the electronic part alone, from the dipole in small static fields."}, "checks_against_measurements": ["On 13 measured peak cross sections of main-group molecules (etchants, CO2 and halides of Si, Ga, Ge and Sn), BEB on Hartree–Fock's levels is off by a mean of 1.54 Å² (20.6%), and it misses the limits that were set beforehand (20% in values, 50% in their differences, and 85% of those with the right sign). Its mean signed error is -9.8%, and its largest is 3.71 Å². Its differences between related molecules are 38% off, and 10 of the 11 that are clearly not zero have the right sign. On those 13, BEB on G₀W₀'s levels is off by 22.7%, and misses the limits too. On 7 more (alcohols, oxides of nitrogen and C2H2), which are too few to judge, the two are off by 12.5% and 20.6%, or 16.1% and 19.5% with a rough value for SiMe4.", "The rates, and the cross sections away from the peak, aren't checked.", "On 240 measured photoelectron bands up to 20 eV, of 50 small closed-shell molecules with no metal (matched in order), G₀W₀ is off by a mean of 0.24 eV (1.6%) and at most 1.0 eV, which passes the limit of 3% that was set beforehand. On 58 measured first bands of closed shells, many with heavy atoms, G₀W₀ is off by a mean of 0.15 eV (1.3%) and at most 0.5 eV, which passes the limit of 3% that was set beforehand. Radicals' aren't checked.", "On 16 measured polarisabilities (of hydrides, halides, three metallocenes and OsO4), ωB97M-V is off by a mean of 0.31 Å³ (3.6%), which passes the limit of 6% that was set beforehand, as do its trends. It had no case like this one, so this counts as unchecked."], "vertical_ionisation_energy_eV": {"ωB97M-V": 12.56, "PBE0-D3(BJ)": 12.42, "r²SCAN-D4": 12.22, "B2GP-PLYP-D3(BJ)": 12.46, "CCSD(T)": 12.51}, "Hartree–Fock_orbitals_[binding_eV,kinetic_eV,electrons]": [[13.5, 52.1, 2, "moved to the ionisation energy"], [14.2, 58.2, 2], [14.8, 64.4, 2], [18.1, 39.6, 2], [18.8, 44.7, 2], [19.0, 62.2, 2], [23.5, 51.2, 2], [38.1, 74.0, 2], [40.9, 56.9, 2], [561.2, 794.5, 4]], "BEB_cross_section_Å²": {"15 eV": 0.178, "20 eV": 0.915, "30 eV": 2.53, "50 eV": 4.18, "70 eV": 4.79, "100 eV": 4.96, "200 eV": 4.29, "500 eV": 2.69, "1000 eV": 1.67}, "its_peak": {"eV": 96, "Å²": 4.96}, "BEB_rate_coefficient_for_Maxwellian_electrons_m³_per_s": {"kT = 2 eV": {"value": 2.7e-17, "with_the_methods'_highest_and_lowest_ionisation_energies": [2.7e-17, 3.1e-17]}, "kT = 3 eV": {"value": 3.5e-16, "with_the_methods'_highest_and_lowest_ionisation_energies": [3.5e-16, 3.8e-16]}, "kT = 5 eV": {"value": 3.4e-15, "with_the_methods'_highest_and_lowest_ionisation_energies": [3.4e-15, 3.6e-15]}, "kT = 10 eV": {"value": 2.4e-14, "with_the_methods'_highest_and_lowest_ionisation_energies": [2.4e-14, 2.5e-14]}}, "on_G₀W₀'s_levels": {"G₀W₀_levels_[binding_eV,kinetic_eV,electrons,make-up]": [[12.5, 56.0, 2, "66% O 2p"], [13.3, 65.4, 2, "96% O 2p"], [13.6, 61.5, 2, "96% O 2p"], [16.9, 39.1, 2, "54% O 2p, 44% S 3p"], [17.0, 44.8, 2, "58% O 2p, 31% S 3p"], [17.0, 63.5, 2, "74% O 2p"], [20.9, 52.1, 2, "31% O 2s, 30% S 3s"], [32.4, 74.9, 2, "70% O 2s, 24% S 3p"], [35.1, 54.9, 2, "54% O 2s, 29% S 3s"], [524.4, 793.8, 4, "100% O 1s", "DFT's"]], "BEB_cross_section_Å²": {"15 eV": 0.272, "20 eV": 1.22, "30 eV": 3.03, "50 eV": 4.82, "70 eV": 5.44, "100 eV": 5.59, "200 eV": 4.78, "500 eV": 2.97, "1000 eV": 1.84}, "its_peak": {"eV": 93, "Å²": 5.6}, "BEB_rate_coefficient_for_Maxwellian_electrons_m³_per_s": {"kT = 2 eV": 3.7e-17, "kT = 3 eV": 4.7e-16, "kT = 5 eV": 4.3e-15, "kT = 10 eV": 2.9e-14}, "agreement": "Its first level, at 12.50 eV, is within 1% of ωB97M-V's vertical ionisation energy. Its peak is 13% above that on Hartree–Fock's levels, and its rate at kT = 3 eV is 32% above theirs."}, "in_ωB97M-V": {"dipole_moment_D": 1.77, "mean_polarisability_Å³": 3.74}, "atoms_in_ωB97X-D3(BJ)_Å": "S 0.000 0.000 0.000; O -1.348 -0.340 0.332; O 0.728 -0.854 -0.886", "run_times": ["ωB97X-D3(BJ) relaxations of a neutral species, with its vibrations, and its single points in four functionals and with spin–orbit coupling, and its ions at that structure, its Hartree–Fock orbitals and its dipole in small fields, in PySCF (3 atoms): 90 s on 4 vCPUs (AMD EPYC).", "ωB97X-D3(BJ) single points of a neutral and its cation, with the neutral's Hartree–Fock orbitals and G0W0 levels, in PySCF (3 atoms): 11 s on 4 vCPUs (AMD EPYC)."]}